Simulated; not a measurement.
{"formula": "LaBS3", "space_group": "P2_1/m", "property": "lattice thermal conductivity", "of": {"temperature_K": 600}, "method": {"name": "the phonons' Boltzmann equation with three-phonon, four-phonon and isotope scattering, and wave-like tunnelling between branches, on forces from r²SCAN", "program": "The DFT code, phono3py 4.13 and FourPhonon 1.3, with our own scripts for the force constants", "known_error": "In our tests near 300 K, some in PBEsol, crystals that were too anharmonic for this method or had imaginary modes came out at 0.3 to 4 times the measured value."}, "notes": ["The crystal is taken as perfectly ordered, and any mixing of its elements on one kind of site, as in a solid solution, would usually lower the conductivity, and greatly if their masses differ widely.", "An element's sites are numbered in the order in which the structure lists them.", "Wavevectors q are in the reciprocal axes of the conventional cell.", "The remaining notes are on the crystal's structure and ground state.", "The gap in r²SCAN is typically 20 to 30% too narrow, by our tests."], "caution": "Some of these results are doubtful; see the notes after them.", "structure": {"cell": {"a": 5.377, "b": 6.184, "c": 7.007, "beta": 109.31}, "sites": [["La", "2e", 0.1521, 0.25, 0.2939], ["B", "2e", 0.2138, 0.25, 0.7609], ["S", "2e", 0.9316, 0.25, 0.8481], ["S", "4f", 0.3188, 0.505, 0.6889]], "relaxed_in": "r²SCAN", "starting_structure": "a calculated one from the Alexandria database"}, "values": {"conductivity_W_per_m_K": null}, "ground_state": {"method": "r²SCAN", "program": "dft", "energy_above_hull_meV_per_atom": 66, "magnetic_order": "none"}, "notes_on_the_results": {"notes": ["The conductivity isn't settled, since at 600 K the calculated widths of its phonons are on average 15.2% of their frequencies, counting none as over 100%, and we trust this perturbation theory only up to 8%. Without four-phonon scattering, whose calculated rates are unsure once they are so high, the mean width would be 9.9%. The fitted force constants give no imaginary phonon.", "The solution itself came to 0.60 W/(m K), as a mean over directions. That and the figures below may be far off, and count as no values. In our tests, crystals that were too anharmonic mostly came out at 0.4 to 0.9 times their measured conductivities, but CuI at 4 times. The force constants were fitted to the forces in 142 randomly displaced supercells, with Born charges found by perturbation theory with r²SCAN.", "By direction, the solution came to 0.54 W/(m K) along a, 0.89 along b and 0.43 along c, and its principal values are 0.36, 0.56 and 0.89. The lowest lies 17° from the normal to a and b.", "The heat capacity is 1.77 MJ/(m³ K). In displacements as large as classical thermal motion's, the cubic forces are 24% of the harmonic ones. The strongest bonds set that figure, which says little of a loosely held atom. Over all the modes, most of which carry little heat, the phonons' widths are on average 15.2% of their frequencies, and would be 9.9% without four-phonon scattering. Four-phonon collisions make 29% of the scattering of those that carry the heat.", "Half of the heat is carried by phonons below 50 cm⁻¹, and nine tenths below 270, in a spectrum that reaches 891 and whose widest gap runs from 496 to 835. Half is carried by free paths of over 1.5 nm, in modes that hold 2.2% of the heat capacity. Half is carried by phonons that are faster than 2.1 km/s, and half by those that live longer than 0.69 ps. These medians follow whichever modes still carry the heat, so more scattering can raise them. Those figures are of the mean over directions. In the worst one, half of the heat is carried by modes that hold 0.15% of the heat capacity, and the carriers' velocities have a median component that way of 1.4 km/s, and their lifetimes a median of 2.8 ps. In the best, those are 3.6%, 1.6 km/s and 0.38 ps.", "By frequency, in steps of 50 cm⁻¹ from zero, the shares of the heat are 51, 21, 6, 6, 5 and 7%, with 4% above 300. By branch, counted from the lowest at each wavevector, the first 6 carry 26, 22, 7, 8, 5 and 3%, and the other 24 together 29%.", "These are the 8 modes with the largest shares of the heat on this mesh of 891 wavevectors, each with its number of equivalent wavevectors, its frequency, speed and lifetime, and their joint share: branch 1 at q = (0, 0, 1/9), ×2, 7 cm⁻¹, 1.2 km/s, 97 ps, 3.2%; branch 1 at q = (1/11, 0, 0), ×2, 9 cm⁻¹, 2.3 km/s, 22 ps, 2.6%; branch 1 at q = (0, 1/9, 1/9), ×4, 15 cm⁻¹, 2.3 km/s, 9.4 ps, 1.9%; branch 4 at q = (1/11, 0, 0), ×2, 28 cm⁻¹, 4.6 km/s, 3.5 ps, 1.7%; branch 2 at q = (0, 1/9, 0), ×2, 14 cm⁻¹, 2.5 km/s, 9.3 ps, 1.5%; branch 2 at q = (1/11, 1/9, −1/9), ×4, 28 cm⁻¹, 3.2 km/s, 3.5 ps, 1.4%; branch 2 at q = (0, 1/9, 1/9), ×4, 23 cm⁻¹, 3.0 km/s, 3.1 ps, 1.1%; branch 2 at q = (1/11, 1/9, 0), ×4, 27 cm⁻¹, 3.4 km/s, 2.2 ps, 1.0%. The modes nearest Γ also stand for the longer waves that the mesh misses, so their shares, and those of the lowest frequencies, depend on the mesh. The four-phonon rates are sampled at random, so the lifetime and share of a mode that is scattered mostly that way can be far off.", "It would be 30% higher without four-phonon scattering, 2% higher with one isotope of each element, and 1% lower by relaxation times, which treat every collision as resisting the flow. Tunnelling between modes gives 44% of it, or 0.27 W/(m K), which is left out of the shares of the heat above. Our own correction for the longest sound waves, which phono3py's mesh samples poorly, gives 5% of the conductivity. In grains of 100 nm, whose walls scatter every phonon, it is 0.58 W/(m K), or 97% as much. That includes 0.27 W/(m K) of tunnelling, which was calculated again with the walls' scattering added to the modes' widths. Of the heat in those grains, tunnelling aside, half is carried below 53 cm⁻¹ and nine tenths below 276, and the lowest three branches carry 53%. With tunnelling, the conductivity within such a grain is 0.52 W/(m K) along a, 0.88 along b and 0.40 along c. Tunnelling isn't calculated again for the mean values without four-phonon scattering and with one isotope of each element, but is held at 0.27 W/(m K).", "By the fitted force constants, the lowest optical mode at Γ is 20 cm⁻¹, with 89% of its kinetic energy on S (60% on S2 and 29% on S1); and the lowest mode of the waves that double the cell, at q = (0, 0, 1/2), is 20 cm⁻¹, moving the atoms mostly along a, with 57% of its kinetic energy on La and 38% on S (26% on S2 and 13% on S1). Under 40 cm⁻¹ the fit can be off by tens of cm⁻¹, and can hide a weak instability. A mode can be low because its atoms are heavy, so these shares needn't show which atom is held most loosely.", "At 600 K its phonons are strongly damped. Heat then also shifts their frequencies, which is left out, and can change the value by a third or more.", "A separate calculation of its harmonic spectrum, by frozen waves, found no imaginary mode at its own wavevectors.", "The remaining notes are on the crystal's structure and ground state.", "The crystal lies 66 meV per atom above another structure of this formula, one built by analogy with a form of PrBS₃, in space group Pna2_1."]}, "run_times": {"this_property": ["Drawing of randomly displaced supercells: 1 s on 4 vCPUs (AMD EPYC).", "r²SCAN single point, 112 runs: from 5 s (40 atoms, 2×2×2 k-mesh) to 29 s (50 atoms, 12 k-points) on 16 vCPUs, summing to 23 min.", "r²SCAN single point, 34 runs: from 19 s (30 atoms, 2×2×2 k-mesh) to 35 s (30 atoms, 12 k-points) on 4 vCPUs (Intel Xeon), summing to 16 min.", "r²SCAN DFPT permittivity and Born charges with their ground state (10 atoms, 72 k-points, further k-points of its own for the field's response): 22 s on 16 vCPUs (AMD EPYC).", "phono3py and FourPhonon, phonon Boltzmann transport with three-phonon scattering and randomly sampled four-phonon processes, after a fit of force constants to given forces (10 atoms, 891 three-phonon q-points): 5.0 min on 16 vCPUs (AMD EPYC).", "Together these used 8.7 vCPU-hours."]}}